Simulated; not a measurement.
{"formula": "PdUSe3", "space_group": "Pnma", "property": "band gap", "method": {"name": "HSE06, without phonons or spin–orbit coupling", "program": "dft", "known_error": "We have no test on such magnets, and in our tests on four magnetic dioxides of actinides HSE06 missed the measured gap by 0.3 eV on average."}, "notes": ["The least direct gap is taken within one spin.", "HSE06 with spin–orbit coupling isn't set up here for magnets.", "Spin–orbit coupling, which is left out, splits a partly filled f shell, and may change this gap markedly.", "Coordinates of k are in the reciprocal axes of the conventional cell.", "The remaining notes are on the crystal's structure and ground state.", "A partly filled 5f shell has several states in r²SCAN, and a calculation can end in one that is up to 0.1 eV per atom above the lowest, with another gap and another ranking of the magnetic orders.", "The ground state's moments on uranium are the spins alone, without the orbital moments that spin–orbit coupling brings. The real moments on uranium, and their order, may be quite different, or they may vanish.", "r²SCAN puts the filled 5f levels of uranium too high and the empty ones too low, which can close a gap, and then makes its magnetic order unreliable.", "r²SCAN can give a metal moments that are too large, or that the real one lacks, and can choose the wrong order."], "caution": "The crystal's structure or ground state is in some doubt; see the notes after the results.", "values": {"band_gap_eV": 0.52, "gap_type": "indirect", "valence_top_at": "Γ", "conduction_bottom_at": "zone-boundary point k = (0, 0, 0.5)", "least_direct_gap_eV": 0.93, "least_direct_gap_at": "Γ", "band_gap_with_spin_orbit_eV": null}, "structure": {"cell": {"a": 8.106, "b": 8.776, "c": 6.373}, "sites": [["Pd", "4a", 0, 0, 0], ["U", "4c", 0.1316, 0.25, 0.4348], ["Se", "4c", 0.4362, 0.25, 0.6666], ["Se", "8d", 0.1541, 0.5564, 0.6712]], "relaxed_in": "r²SCAN", "starting_structure": "a measured one from the Crystallography Open Database"}, "ground_state": {"method": "r²SCAN", "program": "dft", "energy_above_hull_meV_per_atom": 4, "band_gap_eV": 0.0, "band_gap_with_spin_orbit_eV": 0.0, "magnetic_order": "ferromagnetic", "kind_of_order_is_decided_in_this_method": false}, "notes_on_the_results": {"notes": ["Both edges belong to the majority spin.", "The structure was relaxed as a metal's, since r²SCAN leaves it no gap.", "The remaining notes are on the crystal's structure and ground state.", "The magnetic order is undecided, since the lowest states are too close to rank with confidence.", "The ground state's bands, in r²SCAN, touch or overlap only slightly, and that functional can close a real gap."]}, "run_times": {"this_property": ["HSE06 single point with band energies, 3 runs (20 atoms, 54 k-points, spin-polarised): from 21 min (bands at 8 k-points) to 29 min (bands at 5 k-points) on 32 vCPUs (AMD EPYC), summing to 78 min.", "PBEsol+U single point, 2 runs (20 atoms, 8 k-points, spin-polarised): 39 to 84 s each on 4 vCPUs (AMD EPYC).", "PBEsol+U search for the lowest filling of the orbitals (20 atoms, 8 k-points, spin-polarised, light settings): 5.9 min on 4 vCPUs (AMD EPYC).", "Together these used 42 vCPU-hours."]}}